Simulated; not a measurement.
{"formula": "BiInO3", "space_group": "Pna2_1", "property": "orbital make-up of the electronic states", "method": {"name": "r²SCAN, with Löwdin's projections of the states", "program": "our DFT code", "known_error": "In our tests on 61 crystals, our DFT code and VASP agreed within 0.05 eV on a centre and 1 point on a share nine times in ten, but another choice of orbitals often changes a share by 10 to 60% of itself, and typically moves a centre by 0.1 eV, or by 0.3 for an early metal's d and 0.7 for a metal's p."}, "notes": ["Our DFT code projects the states on free atoms' orbitals, made orthogonal by Löwdin's method, and our own script averages over energy, so counts and shares are approximate.", "A shell's centre is the mean energy of the middle 80% of its filled states, over all its element's atoms, and its marks are the means around their 10% and 90% points. Its count includes its share of the bonds, so a formally empty shell has one too.", "What a shell has below the lowest energy that is counted, as in the 2s bands of N, O and F, is left out, so its count can be short.", "Energies are from the valence-band top, and states are counted down to −12 eV, or −17 for Bi 6s and In 5s. A shell may have gaps between its marks, so its centre is a mean and needn't be a level. Weight in a distant band can pull a mark far out, and the centre too.", "The shares of the highest filled and the lowest empty state are means over any states that are degenerate with them. Those within 0.3 eV can differ, since a flatter band nearby can outweigh that state.", "The rest of the states lies in shells that aren't named, such as most elements' outer s, or in no orbital, as between the atoms.", "These states are calculated without spin–orbit coupling, which would split Bi 6p and In 5p.", "The remaining notes are on the crystal's structure and ground state.", "With spin–orbit coupling a gap in r²SCAN is usually too narrow, so it needn't be nearer the real one than the gap without."], "structure": {"cell": {"a": 5.964, "b": 5.624, "c": 8.437}, "sites": [["Bi", "4a", 0.062, 0.0049, 0], ["In", "4a", 0.0023, 0.5024, 0.2208], ["O", "4a", 0.0457, 0.6109, 0.4619], ["O", "4a", 0.1671, 0.163, 0.2253], ["O", "4a", 0.2046, 0.1971, 0.6427]], "relaxed_in": "r²SCAN", "starting_structure": "a calculated one from the Materials Project"}, "values": {"filled_shells": {"Bi 6s": {"electrons_per_atom": 1.7, "centre_eV": -8.13, "lower_mark_eV": -9.5, "upper_mark_eV": -0.5}, "Bi 6p": {"electrons_per_atom": 1.3, "centre_eV": -3.33, "lower_mark_eV": -4.7, "upper_mark_eV": -1.4}, "In 5s": {"electrons_per_atom": 0.6, "centre_eV": -5.15, "lower_mark_eV": -6.3, "upper_mark_eV": -3.1}, "In 5p": {"electrons_per_atom": 0.7, "centre_eV": -3.5, "lower_mark_eV": -6.4, "upper_mark_eV": -1.7}, "O 2p": {"electrons_per_atom": 5.0, "centre_eV": -2.37, "lower_mark_eV": -4.9, "upper_mark_eV": -0.6}}, "shares_within_0.3_eV_of_the_valence_band_top_percent": {"O 2p": 79, "Bi 6s": 14, "Bi 6p": 4, "In 5p": 1, "the rest": 2}, "shares_within_0.3_eV_of_the_conduction_band_bottom_percent": {"Bi 6p": 43, "O 2p": 18, "In 5s": 14, "In 5p": 6, "Bi 6s": 3, "the rest": 15}, "shares_of_the_highest_filled_state_percent": {"O 2p": 81, "Bi 6s": 14, "Bi 6p": 3, "the rest": 2}, "shares_of_the_lowest_empty_state_percent": {"Bi 6p": 53, "O 2p": 18, "In 5p": 8, "In 5s": 4, "Bi 6s": 2, "the rest": 14}}, "ground_state": {"method": "r²SCAN", "program": "our DFT code", "energy_above_hull_meV_per_atom": 29, "magnetic_order": "none"}, "notes_on_the_results": {"notes": ["The remaining notes are on the crystal's structure and ground state.", "Without spin–orbit coupling, a wide gap in r²SCAN of an oxide of Bi is typically within about 10% of the measured edge of absorption."]}, "run_times": {"this_property": ["Our DFT code, r²SCAN single point with density of states (20 atoms, 75 k-points, 700-point k-mesh for the density of states): 93 s on 16 vCPUs (AMD EPYC)."]}}